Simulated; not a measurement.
{"material": "amorphous Si₆₅Sr₂₀B₁₅ oxynitride with 47% N", "nominal_atomic_percent": {"B": 6.26, "N": 27.39, "O": 30.89, "Si": 27.12, "Sr": 8.34}, "how_its_cells_were_made": "The learned potential PET-MAD-S 1.6 cooled 6 melts of about 100 atoms (starting temperature 3600 to 4300 K) at 100 to 120 K/ps, with its pressure corrected to DFT's, to 45% of their starting temperature, and then to 300 K in a few ps. VASP, in r²SCAN+rVV10 without spin, then relaxed each glass's atoms and volume at 0 K. Springs kept the hot anions from pairing. So fast a quench leaves more disorder than a real glass has, and the composition may really crystallise or unmix.", "caution": "Some of these results are doubtful; see the notes after them.", "cell": "Number 2 of 6. One cell's values scatter about the glass's.", "atoms_in_the_cell": {"B": 6, "N": 28, "O": 31, "Si": 28, "Sr": 8}, "structure": {"method": "A learned potential's quench, last relaxed in r²SCAN+rVV10 by our DFT code.", "cubic_cell_side_angstrom": 11.293, "positions_angstrom": {"B": [[10.37, 3.28, 7.42], [0.96, 7.76, 10.35], [11.28, 10.07, 4.0], [5.07, 2.7, 1.71], [3.54, 7.05, 5.0], [9.74, 3.1, 5.61]], "N": [[1.3, 10.46, 3.7], [3.88, 2.96, 6.31], [4.85, 7.24, 4.55], [0.38, 7.72, 1.95], [0.28, 0.32, 0.53], [9.21, 6.43, 4.99], [5.85, 3.54, 1.03], [2.95, 8.68, 2.03], [1.83, 6.86, 11.09], [9.53, 2.14, 1.53], [2.34, 2.36, 8.83], [7.57, 4.14, 9.28], [4.13, 0.8, 8.19], [10.4, 4.2, 6.26], [2.94, 0.02, 10.72], [2.8, 3.65, 3.78], [6.81, 10.94, 7.32], [11.23, 7.4, 9.36], [3.18, 5.77, 5.71], [0.35, 5.38, 4.01], [10.88, 3.22, 8.69], [8.97, 8.46, 2.73], [1.16, 9.07, 10.92], [1.24, 4.99, 1.73], [9.24, 2.83, 4.35], [2.47, 8.12, 4.87], [0.47, 6.68, 6.39], [9.7, 6.16, 2.09]], "O": [[5.34, 4.13, 4.77], [6.36, 6.44, 8.32], [5.77, 8.42, 2.3], [3.65, 4.97, 0.09], [0.4, 2.77, 3.11], [4.99, 5.97, 2.02], [9.67, 8.29, 0.04], [11.03, 8.86, 4.69], [7.15, 6.49, 3.42], [1.15, 11.22, 9.09], [1.8, 4.6, 7.79], [4.94, 10.52, 1.05], [6.62, 1.64, 9.11], [9.1, 0.96, 10.6], [8.91, 10.85, 1.45], [1.26, 4.28, 10.44], [0.79, 9.06, 7.05], [9.1, 8.96, 8.78], [4.02, 10.16, 3.54], [2.26, 7.12, 7.98], [9.64, 2.2, 6.76], [6.1, 5.86, 10.87], [4.87, 3.49, 8.72], [8.62, 6.47, 9.88], [7.47, 10.51, 3.76], [4.07, 8.76, 10.58], [5.62, 10.84, 9.97], [10.11, 10.8, 3.74], [5.83, 1.39, 4.96], [6.64, 3.13, 6.85], [4.52, 1.67, 2.13]], "Si": [[1.21, 10.77, 10.73], [6.49, 3.16, 8.54], [4.33, 10.29, 10.81], [1.74, 8.16, 0.99], [8.75, 6.86, 3.44], [2.65, 0.71, 9.15], [0.67, 7.68, 7.91], [0.92, 8.27, 5.58], [5.21, 5.05, 0.7], [9.53, 7.84, 9.77], [5.82, 0.27, 8.46], [5.64, 6.99, 3.1], [2.02, 5.22, 0.23], [1.18, 3.58, 8.95], [9.98, 7.82, 1.53], [3.66, 4.18, 5.07], [2.53, 9.35, 3.61], [3.79, 2.51, 7.93], [8.78, 10.13, 2.94], [1.34, 4.16, 3.28], [5.49, 2.73, 5.69], [4.52, 9.4, 2.12], [7.17, 5.75, 9.52], [9.94, 0.69, 0.68], [0.1, 6.09, 2.45], [2.01, 5.88, 6.89], [10.07, 2.58, 2.98], [10.61, 5.65, 5.38]], "Sr": [[2.17, 1.11, 2.3], [9.56, 3.72, 10.73], [9.18, 11.26, 8.49], [6.89, 0.98, 0.44], [6.88, 5.81, 5.98], [8.07, 0.85, 5.39], [4.23, 6.81, 9.46], [5.61, 10.13, 5.36]]}}, "density": {"method": "The volume that VASP's r²SCAN+rVV10 gave after the learned potential's quench.", "known_error": "It was 4% from the measured density (root mean square) in 45 oxide glasses and dense films.", "g_per_cm3": 2.81}, "thermal_conductivity": {"method": "Calculated by the harmonic theory of Allen and Feldman, in r²SCAN+rVV10 without spin, by our plane-wave PAW DFT code. That relaxed the cell's atoms again at its volume, to 0.003 eV/Å, and found its force constants by perturbation theory, at 500 eV and Γ. They were interpolated to 4×4×4 wavevectors, with the long-ranged forces of the Born charges. A mode's diffusivity sums its couplings to the others by the heat flux, and we gave that sum's delta function a Gaussian's standard deviation of 1.5 meV, which is four spacings of the lower half of the modes. The modes have Bose–Einstein statistics, and the structure is frozen at every temperature. Anharmonicity, the long free paths of sound waves, any electrons' heat and a film's interfaces are left out.", "known_error": "It usually reads low, and it failed its check on films. For about 55 bulk oxide glasses at room temperature, it gave a median 0.8 of the measured value, and 0.65 to 1.1 for eight in ten. About a quarter of those were measured as diffusivities, which we multiplied by our own heat capacities. For 19 oxide and nitride films the median was 0.8 too, but that range was 0.5 to 1.6, and it predicted the changes between one laboratory's films no better than assuming none. In–Zn and In–Ga–Zn oxides read 0.45 to 0.75, and no oxide of Hf or Zr could be checked. Other temperatures are nearly unchecked, and the cold values can be much lower still, as Si₃N₄'s was at 100 K.", "at_300_k_w_per_m_k": 0.676, "along_x_y_and_z_at_300_k_w_per_m_k": [0.659, 0.613, 0.756], "by_temperature_w_per_m_k": {"100 K": 0.327, "150 K": 0.458, "200 K": 0.553, "250 K": 0.623, "300 K": 0.676, "400 K": 0.749, "500 K": 0.795, "600 K": 0.825}}, "dielectric_response": {"method": "Perturbation theory in r²SCAN+rVV10 by our DFT code, on a shifted 2×2×2 mesh, with the ions' part from the harmonic modes at Γ. One soft mode can dominate that part in a cell.", "known_error": "These weren't themselves checked against measurements. In 356 oxide cells both constants were a median 2% above those of a method in VASP, whose static constant erred by about 25% against measured oxides. That one was 1.6 to 1.8 times too high for five of nine films with much La or Zr, and only 0.4 to 0.6 of the four highest measured constants, those of Nb₂O₅, SrTa₂O₆, LaLuO₃ and a bismuth borate.", "electronic_dielectric_constant": 2.9, "static_dielectric_constant": 6.95, "mean_born_charges_e": {"B": 1.85, "N": -2.11, "O": -1.82, "Si": 3.02, "Sr": 2.47}}, "notes_on_the_results": {"caution": ["In this cell, as last relaxed in r²SCAN+rVV10 by our DFT code, boron has only two neighbours within 2 Å at 1 of 6 sites. The learned potential's fast quench often leaves such atoms, which a real glass needn't have. In r²SCAN+rVV10, cells with them typically have a harmonic mode at 1,800 to 2,100 cm⁻¹, which cells without them lack."]}, "run_times": ["r²SCAN+rVV10 relaxation, perturbation theory with a field and Allen–Feldman sums in our DFT code (101 atoms): 684 s on 16 vCPUs (AMD EPYC)."]}